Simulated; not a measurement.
{"formula": "C22H13BrO3", "space_group": "P-1", "property": "spin–orbit splittings at the band edges", "method": {"name": "r²SCAN with spin–orbit coupling", "program": "dft", "known_error": "In our tests on 11 semiconductors with no atom heavier than tellurium, r²SCAN's split-off energies were typically 5% under the measured ones (in Carrier and Wei, arXiv:cond-mat/0403409), while its gaps are usually too narrow, and its spin splittings have had only one test against measurement (Sakano et al., arXiv:1205.3005)."}, "notes": ["The bands, and so the gap, were made self-consistent with spin–orbit coupling, with no atom moved.", "The crystal has an inversion, which with time reversal keeps every level twofold, so no band's spins are split.", "Coordinates of k are in the reciprocal axes of the conventional cell."], "caution": "The crystal's structure or ground state is in some doubt; see the notes after the results.", "values": {"r²SCAN_gap_without_the_coupling_eV": 1.8, "r²SCAN_gap_with_the_coupling_eV": 1.79, "valence_top_at": "near k = (0.37, 0.08, 0.29)", "conduction_bottom_at": "zone-boundary point k = (0.5, 0, 0)", "valence_spin_splitting_meV": 0, "valence_spin_splitting_coefficient_α_eV_Å": 0, "conduction_spin_splitting_meV": 0, "conduction_spin_splitting_coefficient_α_eV_Å": 0}, "structure": {"cell": {"a": 6.825, "b": 10.139, "c": 12.382, "alpha": 75.17, "beta": 76.63, "gamma": 79.74}, "sites": [["C", "2i", 0.0317, 0.2475, 0.453], ["C", "2i", 0.0545, 0.6831, 0.4609], ["C", "2i", 0.0763, 0.8418, 0.5719], ["C", "2i", 0.1816, 0.7556, 0.0382], ["C", "2i", 0.1844, 0.8526, 0.0984], ["C", "2i", 0.2281, 0.79, 0.9195], ["C", "2i", 0.2365, 0.0803, 0.1129], ["C", "2i", 0.235, 0.9834, 0.0416], ["C", "2i", 0.2488, 0.7029, 0.398], ["C", "2i", 0.2698, 0.2203, 0.0517], ["C", "2i", 0.2689, 0.8637, 0.5089], ["C", "2i", 0.2751, 0.9201, 0.8618], ["C", "2i", 0.2801, 0.0193, 0.9215], ["C", "2i", 0.3123, 0.4706, 0.6594], ["C", "2i", 0.3178, 0.2556, 0.9369], ["C", "2i", 0.3272, 0.1583, 0.8671], ["C", "2i", 0.3413, 0.6223, 0.3106], ["C", "2i", 0.3558, 0.7958, 0.4214], ["C", "2i", 0.3691, 0.3914, 0.8636], ["C", "2i", 0.3929, 0.2209, 0.7557], ["C", "2i", 0.4334, 0.3664, 0.7424], ["C", "2i", 0.4471, 0.1683, 0.6509], ["H", "2i", 0.0261, 0.3881, 0.5584], ["H", "2i", 0.0075, 0.8953, 0.6395], ["H", "2i", 0.1422, 0.6542, 0.083], ["H", "2i", 0.1432, 0.8315, 0.1905], ["H", "2i", 0.1831, 0.2628, 0.4046], ["H", "2i", 0.1498, 0.4667, 0.6914], ["H", "2i", 0.2249, 0.7153, 0.8713], ["H", "2i", 0.2355, 0.4691, 0.8702], ["H", "2i", 0.3042, 0.9462, 0.7699], ["H", "2i", 0.3507, 0.9367, 0.5251], ["H", "2i", 0.3513, 0.4487, 0.5745], ["H", "2i", 0.3446, 0.5746, 0.652], ["H", "2i", 0.4876, 0.4286, 0.8896], ["O", "2i", 0.2128, 0.0432, 0.2171], ["O", "2i", 0.2487, 0.5453, 0.2862], ["O", "2i", 0.3403, 0.1019, 0.624], ["Br", "2i", 0.2508, 0.3499, 0.1402]], "relaxed_in": "r²SCAN+rVV10", "starting_structure": "a measured one from the Crystallography Open Database"}, "ground_state": {"method": "r²SCAN+rVV10", "program": "dft", "energy_above_hull_meV_per_atom": 238, "magnetic_order": "none"}, "notes_on_the_results": {"notes": ["Without the coupling, neither edge is a threefold level that lies clear of the other bands, so no split-off energy is given.", "The remaining notes are on the crystal's structure and ground state.", "In our tests on crystals of molecules, so narrow a gap in r²SCAN+rVV10 was typically 25 to 40% narrower than HSE06's, which may itself be too narrow."]}, "run_times": {"this_property": ["r²SCAN single point, 2 runs (78 atoms): 23 s (18 k-points) and 30 s (60 k-points) on 16 vCPUs (Intel Xeon).", "r²SCAN single point with band energies, 2 runs (78 atoms, 18 k-points): 28 s (bands at 38 k-points) and 53 s (bands at 84 k-points) on 16 vCPUs (Intel Xeon).", "r²SCAN+SOC single point with band energies (78 atoms, 18 k-points, with a search for the band edges over many further k-points): 66 s on 16 vCPUs (Intel Xeon).", "Together these used 53 vCPU-minutes."]}}